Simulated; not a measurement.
{"material": "amorphous Al₆₀La₄₀ oxynitride with 44% N", "family": "silicate glasses and oxynitrides", "design": {"base": "Al", "second": "La", "second_percent": 40, "third": null, "third_percent": 0, "fourth": null, "fourth_percent": 0, "nitrogen": 44}, "nominal_atomic_percent": {"Al": 26.91, "La": 17.94, "N": 24.26, "O": 30.88}, "method": "One cell of this glass, which learned potentials quenched from the melt and DFT then relaxed. One cell's values scatter about the glass's. Springs kept the hot anions from pairing. So fast a quench leaves more disorder than a real glass has, and the composition may really crystallise or unmix. VASP then calculated the cells in r²SCAN+rVV10 at one k-point, without spin. A cell counts as relaxed if no force is over 0.15 eV/Å. A learned potential proposes how the ions follow a strain or a field, and directions in which it slides are pinned. That can leave one cell's modulus a fifth too high. The moduli are Voigt's averages, an upper bound. Neighbours are counted within 1.32 times the cation's usual distance to its three nearest anions, and their means are over the cations. The mean bond length averages each kind of bond's median. The formation energy is from the elements' crystals and molecules, whose runs had their own cutoff and k-meshes, with no correction. The electrons' responses are plain r²SCAN's. The spectrum is of independent electrons on a finer mesh, with the empty bands raised by HSE06's shift. Tauc's line is fitted where α is 30,000 to 200,000 per cm, and no gap is given where it ends well below the cells' lowest transitions. The index is at 633 nm, from ε∞ in a finite field, with that spectrum's dispersion.", "check_against_measurements": {"summary": "Against measurements on dense films and bulk glasses of oxides and oxynitrides, this method's mean error, and its root-mean-square error in a change, were: density 1% low and 5% (45 cases); Young's modulus 18% low and 21% (29 cases); index 1% high and 3% (34 cases); dielectric constant κ 3% low and 37% (76 cases); Tauc gap 13% low and 23% (31 cases, and 1 with no value). Over amorphous materials of all sorts, they were 1% high and 2% for 50 bond lengths, and 1% high and 13% for 53 coordination numbers. No formation energy or thermal conductivity was compared.", "properties": {"density": {"bar": "met", "least_change_taken_as_resolved": "12%"}, "Young's modulus": {"bar": "missed, with an error in a change of 21% (23% among films), against a bar of 11% and 64% for predicting no change", "least_change_taken_as_resolved": "26%"}, "refractive index": {"bar": "missed, with an error in a change of 4.1% among films, against a bar of 3.5% and 19% for predicting no change", "least_change_taken_as_resolved": "7%"}, "dielectric constant κ": {"bar": "missed, with an error in a change of 37% (45% among films), against a bar of 15% and 90% for predicting no change", "least_change_taken_as_resolved": "45%"}, "Tauc gap": {"bar": "missed, with an error in a change of 23%, against a bar of 9% and 39% for predicting no change", "least_change_taken_as_resolved": "26%"}, "mean bond length": {"bar": "missed, with an error in a change of 2.7% among films, against a bar of 2% and 22% for predicting no change", "least_change_taken_as_resolved": "4%"}, "mean coordination number": {"bar": "missed, with an error in a change of 13% (15% among films), against a bar of 10% and 69% for predicting no change", "least_change_taken_as_resolved": "17%"}}}, "known_limit": "In the comparison with measurements, five of nine films with much La or Zr had a calculated κ of 1.6 to 1.8 times the measured one, though two of LaLuO₃ had a third too little. So a rise in κ that comes from adding either may not be real.", "atoms_in_the_cell": {"Al": 27, "La": 17, "N": 24, "O": 30}, "density_g_per_cm3": 4.754, "youngs_modulus_gpa": 121.774, "mean_coordination": 4.909, "mean_bond_length_angstrom": 2.188, "formation_energy_ev_per_atom": -2.482, "static_dielectric_constant": 16.765, "refractive_index": 2.115, "tauc_gap_ev": 3.847, "bulk_modulus_gpa": 109.051, "shear_modulus_gpa": 46.341, "electronic_dielectric_constant": 4.289, "hse06_gap_between_levels_at_gamma_ev": 3.424, "failures": [], "structure_from_the_learned_potential": {"cubic_cell_side_angstrom": 11.097, "positions_angstrom": {"Al": [[4.439, 7.792, 9.753], [9.87, 6.379, 10.895], [9.559, 0.403, 5.278], [3.991, 5.797, 0.166], [0.355, 2.309, 3.201], [10.456, 5.607, 2.684], [6.042, 8.064, 4.346], [5.318, 3.518, 9.74], [2.256, 0.637, 4.524], [3.386, 9.318, 4.659], [9.414, 0.526, 2.422], [1.353, 7.43, 1.07], [5.198, 9.535, 7.326], [7.403, 8.652, 9.137], [3.974, 1.215, 9.211], [5.76, 10.867, 10.341], [9.483, 11.018, 8.162], [1.109, 10.258, 2.522], [2.938, 9.995, 10.852], [7.64, 6.17, 3.788], [7.858, 9.828, 6.233], [8.642, 9.313, 3.216], [3.474, 2.765, 6.588], [1.853, 4.134, 1.575], [0.533, 1.986, 6.94], [1.039, 4.671, 6.256], [4.238, 8.866, 1.602]], "La": [[1.924, 4.342, 9.44], [0.321, 1.396, 10.649], [0.127, 8.091, 4.765], [6.067, 0.391, 4.222], [6.662, 5.794, 7.265], [2.541, 5.72, 3.783], [10.292, 7.269, 8.177], [9.002, 3.635, 4.803], [9.502, 9.528, 0.019], [6.929, 6.475, 0.904], [1.8, 10.414, 7.866], [5.363, 3.976, 4.205], [2.87, 7.03, 7.104], [9.455, 3.692, 8.406], [6.613, 1.831, 7.515], [7.248, 2.966, 1.141], [3.729, 1.654, 1.429]], "N": [[8.582, 9.38, 7.849], [2.912, 4.455, 5.948], [5.29, 4.475, 0.199], [2.268, 5.788, 0.855], [2.495, 0.468, 10.033], [7.503, 7.902, 3.063], [5.736, 8.097, 8.468], [7.884, 0.607, 5.915], [6.106, 6.311, 4.937], [10.331, 9.919, 2.349], [2.135, 1.401, 6.202], [4.77, 7.469, 0.489], [7.24, 4.635, 2.773], [0.529, 2.514, 8.716], [6.198, 9.342, 5.69], [0.383, 4.052, 2.731], [4.022, 2.903, 8.472], [4.586, 10.38, 0.596], [9.962, 1.501, 3.876], [10.796, 3.423, 6.207], [2.198, 9.14, 1.363], [5.126, 11.011, 8.504], [8.462, 7.431, 10.188], [1.575, 1.025, 2.761]], "O": [[10.485, 5.195, 9.795], [2.979, 8.803, 9.49], [9.323, 1.434, 0.945], [6.866, 3.868, 8.933], [3.752, 6.133, 9.405], [3.584, 9.391, 6.521], [7.853, 10.821, 2.733], [1.576, 9.983, 4.312], [0.536, 6.977, 2.632], [4.931, 2.156, 5.691], [5.775, 2.096, 2.585], [7.271, 9.982, 10.371], [5.457, 1.689, 10.472], [3.816, 11.023, 4.168], [9.222, 9.63, 4.938], [0.88, 8.417, 7.032], [7.129, 3.761, 6.049], [1.063, 5.7, 7.757], [8.878, 5.813, 7.253], [0.724, 5.984, 5.156], [10.733, 10.5, 9.373], [9.384, 5.722, 1.298], [8.728, 1.407, 8.709], [4.626, 8.681, 3.359], [1.932, 2.954, 0.308], [2.695, 7.694, 4.836], [3.265, 3.721, 2.653], [9.387, 5.936, 4.087], [0.016, 7.657, 10.999], [10.628, 0.387, 6.743]]}}, "structure_relaxed_by_dft": {"cubic_cell_side_angstrom": 11.091, "positions_angstrom": {"Al": [[4.449, 7.775, 9.756], [9.858, 6.379, 10.89], [9.544, 0.409, 5.27], [3.992, 5.781, 0.183], [0.34, 2.312, 3.185], [10.456, 5.629, 2.678], [6.033, 8.057, 4.334], [5.321, 3.515, 9.741], [2.249, 0.629, 4.509], [3.374, 9.303, 4.661], [9.403, 0.527, 2.421], [1.35, 7.432, 1.055], [5.194, 9.524, 7.328], [7.4, 8.635, 9.133], [3.976, 1.214, 9.203], [5.757, 10.86, 10.334], [9.484, 11.005, 8.143], [1.1, 10.241, 2.514], [2.941, 9.979, 10.836], [7.634, 6.184, 3.763], [7.856, 9.802, 6.229], [8.635, 9.308, 3.205], [3.467, 2.759, 6.585], [1.847, 4.135, 1.572], [0.54, 1.983, 6.922], [1.042, 4.677, 6.261], [4.231, 8.862, 1.605]], "La": [[1.933, 4.343, 9.436], [0.323, 1.4, 10.613], [0.119, 8.081, 4.777], [6.056, 0.388, 4.246], [6.652, 5.801, 7.251], [2.531, 5.723, 3.783], [10.294, 7.306, 8.209], [9.043, 3.706, 4.808], [9.492, 9.542, 0.018], [6.928, 6.496, 0.892], [1.804, 10.425, 7.854], [5.361, 3.969, 4.201], [2.854, 7.038, 7.13], [9.458, 3.701, 8.395], [6.617, 1.827, 7.519], [7.243, 2.982, 1.155], [3.731, 1.637, 1.432]], "N": [[8.577, 9.362, 7.851], [2.908, 4.456, 5.964], [5.275, 4.453, 0.215], [2.267, 5.789, 0.86], [2.501, 0.46, 10.027], [7.473, 7.909, 3.034], [5.736, 8.078, 8.463], [7.874, 0.579, 5.942], [6.114, 6.303, 4.92], [10.314, 9.915, 2.34], [2.139, 1.398, 6.187], [4.761, 7.456, 0.497], [7.251, 4.633, 2.775], [0.565, 2.521, 8.69], [6.193, 9.316, 5.693], [0.368, 4.06, 2.72], [4.039, 2.9, 8.458], [4.586, 10.365, 0.589], [9.933, 1.52, 3.871], [10.809, 3.422, 6.205], [2.2, 9.134, 1.355], [5.126, 11.001, 8.496], [8.455, 7.419, 10.181], [1.554, 1.02, 2.755]], "O": [[10.47, 5.149, 9.839], [2.993, 8.783, 9.472], [9.35, 1.418, 0.935], [6.878, 3.866, 8.944], [3.771, 6.114, 9.404], [3.584, 9.387, 6.515], [7.842, 10.826, 2.741], [1.58, 9.964, 4.306], [0.538, 6.994, 2.619], [4.927, 2.155, 5.686], [5.772, 2.088, 2.609], [7.261, 9.96, 10.367], [5.447, 1.675, 10.459], [3.811, 11.009, 4.146], [9.206, 9.618, 4.93], [0.869, 8.435, 7.03], [7.161, 3.746, 6.062], [1.029, 5.7, 7.759], [8.873, 5.849, 7.253], [0.703, 5.961, 5.141], [10.738, 10.475, 9.347], [9.369, 5.762, 1.31], [8.748, 1.399, 8.724], [4.599, 8.657, 3.364], [1.935, 2.954, 0.307], [2.685, 7.68, 4.864], [3.251, 3.708, 2.658], [9.385, 5.997, 4.07], [0.017, 7.652, 10.964], [10.621, 0.394, 6.732]]}}, "run_times": ["melt and quench on the learned potential PET-MAD-S 1.6 (with VASP's single points, to correct its pressure), 6 runs (96 to 98 atoms): 2,959 to 7,155 s each on 4 vCPUs (AMD EPYC, Intel Xeon).", "r²SCAN+rVV10 relaxation in VASP, 6 runs (96 to 98 atoms): 508 to 1,151 s each on 16 vCPUs (AMD EPYC, Intel Xeon).", "r²SCAN response to a field in VASP, 4 runs (96 to 98 atoms): 2,121 to 3,427 s each on 16 vCPUs (AMD EPYC).", "r²SCAN+rVV10 force constants in VASP, 4 runs (96 to 98 atoms): 994 to 1,428 s each on 16 vCPUs (AMD EPYC).", "r²SCAN+rVV10 elastic constants in VASP, 6 runs (96 to 98 atoms): 945 to 1,803 s each on 16 vCPUs (AMD EPYC, Intel Xeon).", "HSE06 levels in VASP, 4 runs (96 to 98 atoms): 234 to 393 s each on 16 vCPUs (AMD EPYC, Intel Xeon).", "r²SCAN optical spectrum in VASP, 4 runs (96 to 98 atoms): 562 to 1,190 s each on 16 vCPUs (AMD EPYC, Intel Xeon)."]}